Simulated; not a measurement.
{"formula": "CuMnIO6", "space_group": "P4_2nm", "property": "magnetic ordering temperature, exchange couplings and magnons", "method": {"name": "r²SCAN linear response, with a classical Monte Carlo", "program": "The DFT code and UppASD 6.0.2"}, "notes": ["The spins are turned slightly, with all the electrons free to relax, and the energy is mapped on E = −Σ J e·e over pairs of unit vectors, so a positive J favours parallel spins.", "The magnons are from linear spin-wave theory without anisotropy.", "The Curie–Weiss temperature is much rougher than an ordering temperature, and can have the wrong sign where couplings compete.", "A coupling's neighbours are the number of such pairs that an atom of its first site has, on average.", "The values leave out spin–orbit coupling.", "The remaining notes are on the crystal's structure and ground state.", "r²SCAN can choose the wrong magnetic order, or give one to a crystal that really has none."], "caution": "Some of these results are doubtful; see the notes after them.", "structure": {"cell": {"a": 4.663, "c": 8.899}, "sites": [["Cu", "2a", 0, 0, 0], ["Mn", "2a", 0, 0, 0.3308], ["I", "2a", 0, 0, 0.6669], ["O", "4c", 0.185, 0.185, 0.5004], ["O", "4c", 0.1925, 0.1925, 0.8256], ["O", "4c", 0.2058, 0.2058, 0.1693]], "relaxed_in": "r²SCAN", "starting_structure": "a calculated one from the Alexandria database"}, "values": {"neel_temperature_K": 249, "mean_field_temperature_K": 366, "curie_weiss_temperature_K": -251, "model_keeps_the_order": true, "magnon_bandwidth_meV": 224, "fastest_magnon_speed_km_per_s": 18, "slowest_magnon_speed_km_per_s": 14, "mean_spins_with_what_they_induce_μB": {"Cu": 0.88, "Mn": 3.76}, "chief_couplings": [{"pair": "Cu–Mn", "distance_Å": 2.94, "neighbours": 1, "spins": "parallel", "J_meV": 3.3}, {"pair": "Cu–Mn", "distance_Å": 3.62, "neighbours": 2, "spins": "opposed", "J_meV": -25.9}, {"pair": "Cu–Mn", "distance_Å": 3.62, "neighbours": 2, "spins": "opposed", "J_meV": -15.8}, {"pair": "Cu–Mn", "distance_Å": 7.22, "neighbours": 2, "spins": "parallel", "J_meV": 1.9}, {"pair": "Cu–Mn", "distance_Å": 7.22, "neighbours": 2, "spins": "parallel", "J_meV": -0.1}, {"pair": "Mn–Mn", "distance_Å": 4.66, "neighbours": 4, "spins": "parallel", "J_meV": -6.2}, {"pair": "Mn–Mn", "distance_Å": 5.54, "neighbours": 4, "spins": "opposed", "J_meV": -5.0}, {"pair": "Mn–Mn", "distance_Å": 5.54, "neighbours": 4, "spins": "opposed", "J_meV": -0.6}, {"pair": "Mn–Mn", "distance_Å": 6.59, "neighbours": 2, "spins": "parallel", "J_meV": 7.3}, {"pair": "Mn–Mn", "distance_Å": 6.59, "neighbours": 2, "spins": "parallel", "J_meV": -1.7}, {"pair": "Cu–Cu", "distance_Å": 5.54, "neighbours": 4, "spins": "opposed", "J_meV": -1.7}, {"pair": "Cu–Cu", "distance_Å": 5.54, "neighbours": 4, "spins": "opposed", "J_meV": -0.3}]}, "ground_state": {"method": "r²SCAN", "program": "dft", "energy_above_hull_meV_per_atom": 95, "magnetic_order": "antiferromagnetic"}, "notes_on_the_results": {"notes": ["In this calculation it is an insulator, with a gap of 0.38 eV. That is judged on a k-mesh, between whose points so narrow a gap may close.", "All of one atom's couplings add up to: Cu +97.4, Mn +91.8 meV. In such a sum each counts as positive where it favours this order. The model fades them out between 7 and 14 Å, and each sum is of the faded ones, though the chief couplings are given whole. In the model, parallel spins lie 96 meV per spin above this order, with the structure held.", "In the model this order is stable against every small turn, so no spiral, canting or other order lies lower.", "The response is on a k-mesh of 144 points, with a smearing of 0.05 eV.", "With the same couplings, quantum spins that all had one S would have mean-field and Curie–Weiss temperatures (S + 1)/S times as large as these classical ones. But the model's moments differ in size, and if the real spins do too, no such factor holds.", "For Cr, Mn, Fe and Ni, r²SCAN's couplings are usually too strong (judging by Alaei et al., arXiv:2504.15764). Classical spins order too low, which partly hides that in the temperature.", "On Cu, r²SCAN's magnons are probably too high, as Sr₂CuO₂Cl₂'s are by nearly half.", "The remaining notes are on the crystal's structure and ground state.", "Without a U, the gap in r²SCAN of a compound with moments on an open d shell can be several times too narrow."]}, "run_times": {"this_property": ["r²SCAN single point (18 atoms, 72 k-points, spin-polarised, light settings): 38 s on 4 vCPUs (Intel Xeon).", "r²SCAN single point with exchange couplings (18 atoms, 144 k-points, spin-polarised): 7.0 min on 16 vCPUs (Intel Xeon).", "UppASD, classical Heisenberg Monte Carlo temperature scan with the model's ground state and spin waves (4 spins and 498 couplings per cell, supercells of some thousands of spins): 6.0 min on 2 vCPUs (AMD EPYC).", "Together these used 2.1 vCPU-hours."]}}